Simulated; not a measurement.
{"formula": "LaMoO5", "space_group": "P2_1/c", "property": "phonon spectrum", "method": {"name": "harmonic phonons by finite displacements in r²SCAN", "program": "Our DFT code for the forces and phonopy 4.13 for the dynamical matrices, with our own scripts for the force constants, their interpolation and the sums", "known_error": "In our tests of r²SCAN, 11 of 136 crystals with a measured structure had an imaginary mode, and in 7 crystals whose lowest mode was at 20i to 73i cm⁻¹, VASP's lay within 9 cm⁻¹ of it. Those tests had phonopy's usual interpolation, and not this one, which hasn't been tested against measurement. It's least sure for the softest sound waves, which it can make too stiff or too soft, above all in layers, chains or molecules."}, "notes": ["The force constants are from frozen waves at 8 distinct wavevectors, on a superlattice that is at least 10 Å across.", "The LO–TO splitting is from Born charges and ε∞ found by perturbation theory in our DFT code with r²SCAN.", "The zone's boundary is listed only where a wave doubles the cell.", "A negative frequency is an imaginary one.", "Wavevectors q are in the reciprocal axes of the conventional cell.", "The remaining notes are on the crystal's structure and ground state.", "The gap in r²SCAN is typically 20 to 30% too narrow, by our tests."], "caution": "Some of these results are doubtful; see the notes after them.", "structure": {"cell": {"a": 5.417, "b": 13.11, "c": 7.163, "beta": 115.57}, "sites": [["La", "4e", 0.1591, 0.0686, 0.2844], ["Mo", "4e", 0.4157, 0.1329, 0.8544], ["O", "4e", 0.0466, 0.5516, 0.9859], ["O", "4e", 0.2142, 0.0564, 0.9497], ["O", "4e", 0.2844, 0.6601, 0.4278], ["O", "4e", 0.2613, 0.2495, 0.2577], ["O", "4e", 0.4842, 0.5749, 0.8299]], "relaxed_in": "r²SCAN", "starting_structure": "a calculated one from the Alexandria database"}, "values": {"has_imaginary_modes": true, "most_imaginary_frequency_cm-1": -48, "most_imaginary_at": "Γ", "highest_frequency_cm-1": 968, "optical_frequencies_at_gamma_cm-1": [-48, -40, 24, 46, 59, 76, 80, 93, 96, 98, 114, 119, 121, 122, 122, 128, 130, 130, 143, 143, 147, 155, 161, 163, 170, 174, 177, 177, 188, 196, 198, 203, 208, 214, 216, 234, 239, 249, 253, 286, 294, 308, 314, 319, 332, 332, 339, 341, 345, 349, 355, 357, 360, 365, 373, 381, 384, 390, 394, 442, 443, 478, 479, 721, 724, 735, 736, 766, 800, 810, 815, 841, 843, 858, 859, 892, 913, 927, 937, 938, 968], "frequencies_at_zone_boundary_cm-1": {"q = (0, 1/2, 0)": [-44, -44, 15, 15, 28, 28, 58, 58, 73, 73, 97, 97, 104, 104, 119, 119, 121, 121, 125, 125, 136, 136, 145, 145, 160, 160, 168, 168, 179, 179, 188, 188, 200, 200, 214, 214, 216, 216, 237, 237, 251, 251, 296, 296, 311, 311, 325, 325, 336, 336, 343, 343, 353, 353, 361, 361, 370, 370, 382, 382, 392, 392, 442, 442, 484, 484, 725, 725, 735, 735, 804, 804, 819, 819, 842, 842, 859, 859, 912, 912, 938, 938, 968, 968], "q = (1/2, 0, 0)": [-43, -38, 43, 57, 58, 74, 77, 78, 79, 80, 93, 94, 95, 101, 102, 104, 107, 125, 128, 130, 136, 145, 146, 148, 153, 154, 165, 169, 172, 174, 188, 194, 199, 203, 208, 213, 220, 221, 223, 226, 260, 263, 266, 275, 309, 311, 322, 324, 329, 341, 342, 345, 353, 358, 362, 370, 375, 378, 390, 392, 398, 402, 443, 444, 460, 472, 723, 728, 757, 758, 780, 793, 807, 824, 846, 848, 858, 858, 903, 913, 930, 939, 946, 949], "q = (1/2, 1/2, 0)": [-40, -40, 38, 38, 70, 70, 81, 81, 84, 84, 92, 92, 95, 95, 104, 104, 121, 121, 129, 129, 139, 139, 147, 147, 149, 149, 171, 171, 173, 173, 188, 188, 204, 204, 208, 208, 222, 222, 223, 223, 265, 265, 267, 267, 311, 311, 323, 323, 333, 333, 345, 345, 357, 357, 365, 365, 378, 378, 391, 391, 400, 400, 444, 444, 464, 464, 725, 725, 758, 758, 784, 784, 818, 818, 847, 847, 858, 858, 909, 909, 932, 932, 949, 949], "q = (1/2, 0, 1/2)": [-37, -37, 58, 58, 64, 64, 69, 69, 82, 82, 95, 95, 105, 105, 108, 108, 115, 115, 130, 130, 140, 140, 148, 148, 162, 162, 167, 167, 177, 177, 191, 191, 195, 195, 215, 215, 223, 223, 235, 235, 259, 259, 269, 269, 312, 312, 328, 328, 340, 340, 352, 352, 354, 354, 365, 365, 376, 376, 385, 385, 426, 426, 435, 435, 442, 442, 718, 718, 774, 774, 789, 789, 809, 809, 858, 858, 870, 870, 885, 885, 934, 934, 942, 942], "q = (1/2, 1/2, 1/2)": [-37, -37, 60, 60, 62, 62, 66, 66, 83, 83, 95, 95, 105, 105, 107, 107, 119, 119, 131, 131, 136, 136, 149, 149, 164, 164, 165, 165, 178, 178, 188, 188, 197, 197, 214, 214, 223, 223, 234, 234, 259, 259, 269, 269, 312, 312, 329, 329, 338, 338, 353, 353, 353, 353, 368, 368, 373, 373, 385, 385, 427, 427, 434, 434, 441, 441, 718, 718, 777, 777, 783, 783, 811, 811, 858, 858, 872, 872, 883, 883, 938, 938, 939, 939], "q = (0, 1/2, 1/2)": [-32, -32, 55, 55, 67, 67, 74, 74, 83, 83, 94, 94, 94, 94, 105, 105, 110, 110, 124, 124, 149, 149, 152, 152, 162, 162, 170, 170, 172, 172, 190, 190, 194, 194, 212, 212, 224, 224, 230, 230, 260, 260, 286, 286, 309, 309, 330, 330, 332, 332, 352, 352, 360, 360, 367, 367, 374, 374, 382, 382, 403, 403, 440, 440, 463, 463, 734, 734, 741, 741, 777, 777, 805, 805, 858, 858, 891, 891, 892, 892, 938, 938, 952, 952], "q = (0, 0, 1/2)": [-26, -26, 43, 43, 62, 62, 74, 74, 88, 88, 94, 94, 99, 99, 104, 104, 108, 108, 128, 128, 146, 146, 152, 152, 162, 162, 169, 169, 176, 176, 185, 185, 194, 194, 214, 214, 224, 224, 229, 229, 260, 260, 284, 284, 309, 309, 332, 332, 333, 333, 350, 350, 362, 362, 367, 367, 374, 374, 382, 382, 403, 403, 439, 439, 463, 463, 731, 731, 747, 747, 775, 775, 805, 805, 858, 858, 889, 889, 896, 896, 935, 935, 953, 953]}, "dispersion_cm-1": {"(ζ, 0, 0)": {"ζ = 0": [-40, 0, 0, 0, 24, 30, 46, 59, 76, 81, 93, 97, 98, 114, 119, 121, 122, 123, 128, 130, 143, 143, 146, 155, 161, 163, 165, 174, 177, 177, 187, 188, 198, 203, 208, 211, 214, 216, 236, 239, 249, 253, 286, 296, 308, 314, 319, 332, 332, 339, 345, 346, 349, 355, 357, 363, 365, 373, 384, 390, 393, 394, 442, 443, 479, 480, 721, 735, 736, 739, 766, 800, 810, 815, 843, 858, 859, 892, 908, 913, 927, 938, 953, 968], "ζ = 1/4*": [-32, -32, 33, 39, 42, 61, 63, 74, 78, 81, 91, 93, 98, 102, 106, 114, 118, 120, 126, 136, 145, 146, 151, 152, 153, 163, 164, 171, 172, 173, 190, 191, 197, 203, 206, 208, 216, 217, 231, 233, 257, 260, 276, 282, 310, 311, 320, 329, 329, 340, 344, 347, 353, 356, 361, 361, 373, 376, 387, 392, 396, 398, 442, 442, 471, 475, 720, 728, 752, 753, 777, 785, 799, 813, 858, 858, 871, 881, 883, 911, 934, 938, 948, 960], "ζ = 1/2": [-43, -38, 43, 57, 58, 74, 77, 78, 79, 80, 93, 94, 95, 101, 102, 104, 107, 125, 128, 130, 136, 145, 146, 148, 153, 154, 165, 169, 172, 174, 188, 194, 199, 203, 208, 213, 220, 221, 223, 226, 260, 263, 266, 275, 309, 311, 322, 324, 329, 341, 342, 345, 353, 358, 362, 370, 375, 378, 390, 392, 398, 402, 443, 444, 460, 472, 723, 728, 757, 758, 780, 793, 807, 824, 846, 848, 858, 858, 903, 913, 930, 939, 946, 949]}, "(0, ζ, 0)": {"ζ = 0": [-48, -39, 0, 0, 0, 24, 46, 59, 76, 81, 93, 96, 98, 115, 119, 121, 122, 122, 128, 130, 134, 143, 144, 147, 155, 162, 163, 170, 174, 177, 184, 188, 196, 203, 208, 214, 216, 229, 234, 239, 249, 253, 294, 297, 308, 314, 319, 332, 332, 340, 341, 345, 349, 355, 360, 365, 365, 373, 381, 384, 390, 394, 442, 443, 478, 490, 724, 726, 735, 736, 800, 810, 815, 820, 841, 843, 858, 859, 911, 913, 937, 938, 967, 968], "ζ = 1/4*": [-47, -41, 8, 14, 21, 30, 41, 65, 75, 82, 86, 98, 99, 116, 116, 119, 121, 122, 126, 131, 135, 136, 144, 145, 160, 160, 165, 170, 176, 181, 182, 189, 198, 202, 209, 214, 216, 225, 235, 239, 249, 252, 294, 297, 308, 313, 321, 330, 333, 339, 342, 345, 350, 355, 360, 363, 367, 372, 382, 383, 391, 394, 442, 443, 480, 488, 724, 725, 735, 736, 801, 808, 816, 820, 841, 843, 858, 859, 912, 913, 937, 938, 967, 968], "ζ = 1/2": [-44, -44, 15, 15, 28, 28, 58, 58, 73, 73, 97, 97, 104, 104, 119, 119, 121, 121, 125, 125, 136, 136, 145, 145, 160, 160, 168, 168, 179, 179, 188, 188, 200, 200, 214, 214, 216, 216, 237, 237, 251, 251, 296, 296, 311, 311, 325, 325, 336, 336, 343, 343, 353, 353, 361, 361, 370, 370, 382, 382, 392, 392, 442, 442, 484, 484, 725, 725, 735, 735, 804, 804, 819, 819, 842, 842, 859, 859, 912, 912, 938, 938, 968, 968]}, "(0, 0, ζ)": {"ζ = 0": [-40, 0, 0, 0, 24, 43, 46, 59, 76, 81, 93, 96, 98, 114, 119, 121, 122, 128, 129, 130, 143, 143, 144, 149, 155, 161, 163, 171, 174, 177, 185, 188, 198, 203, 208, 211, 214, 216, 239, 247, 249, 253, 286, 294, 308, 314, 319, 332, 333, 339, 345, 346, 349, 355, 357, 361, 365, 373, 384, 390, 394, 400, 442, 443, 479, 490, 721, 735, 736, 752, 766, 800, 810, 819, 843, 858, 859, 892, 895, 913, 927, 938, 951, 968], "ζ = 1/4*": [-32, 12, 22, 34, 53, 55, 63, 66, 77, 83, 93, 98, 101, 104, 107, 108, 117, 122, 128, 131, 144, 145, 147, 150, 156, 162, 164, 169, 177, 184, 186, 189, 190, 198, 211, 213, 219, 219, 234, 239, 256, 257, 286, 290, 308, 310, 323, 331, 333, 338, 347, 351, 352, 359, 362, 362, 371, 373, 385, 387, 396, 402, 441, 441, 471, 477, 724, 737, 739, 750, 769, 785, 808, 810, 858, 858, 869, 893, 895, 905, 932, 937, 952, 960], "ζ = 1/2": [-26, -26, 43, 43, 62, 62, 74, 74, 88, 88, 94, 94, 99, 99, 104, 104, 108, 108, 128, 128, 146, 146, 152, 152, 162, 162, 169, 169, 176, 176, 185, 185, 194, 194, 214, 214, 224, 224, 229, 229, 260, 260, 284, 284, 309, 309, 332, 332, 333, 333, 350, 350, 362, 362, 367, 367, 374, 374, 382, 382, 403, 403, 439, 439, 463, 463, 731, 731, 747, 747, 775, 775, 805, 805, 858, 858, 889, 889, 896, 896, 935, 935, 953, 953]}}, "density_of_states": {"bin_width_cm-1": 50, "percent_of_modes": [2, 11, 12, 12, 8, 5, 9, 11, 4, 2, 0, 0, 0, 0, 3, 4, 3, 5, 5, 1], "percent_imaginary": 2.3}, "mean_frequency_cm-1": null, "zero_point_energy_meV_per_atom": null, "vibrational_entropy_J_per_K_mol_atoms": null, "isochoric_heat_capacity_J_per_K_mol_atoms": null}, "ground_state": {"method": "r²SCAN", "program": "our DFT code", "energy_above_hull_meV_per_atom": 59, "magnetic_order": "none"}, "notes_on_the_results": {"notes": ["For the interpolation, each force constant, apart from the dipoles' part, which is summed by Ewald's method, is shared among its pair's periodic images, with weights that fall as the seventh power of their distance, and the shares are then adjusted to meet Born and Huang's conditions of rotational invariance and zero stress. That leaves the modes at the superlattice's own wavevectors as they were calculated.", "There are imaginary modes at 8 of the 8 wavevectors that were calculated. The lowest calculated mode is 48i cm⁻¹ at Γ. It has 83% of its kinetic energy on O and 14% on Mo. O moves furthest. So the crystal would distort at 0 K, unless zero-point motion prevents it. Heat can make such a structure stable, which harmonic phonons can't show.", "The optical frequencies at Γ are without the shift of the longitudinal modes, which takes none above the highest.", "The sums over the modes don't count as values, since they need every mode to be real. With every imaginary mode, which is 2.3% of all, taken as a real one of the same size, the sums over the zone give a mean frequency of 355 cm⁻¹, a zero-point energy of 66.0 meV per atom, and at 298 K an entropy of 23.8 and a heat capacity of 19.0 J/(K·mol of atoms). The lowest gap in the spectrum runs from 297 to 307 cm⁻¹.", "The dispersion's lines are in the reciprocal axes of the conventional cell, and run from Γ up to the wave that doubles the primitive cell. A point with * is interpolated, which is least sure for the lowest branches, and can make a real mode imaginary, or an imaginary one real. At ζ = 0 the longitudinal modes have their shift for that direction."]}, "run_times": {"this_property": ["Our DFT code, r²SCAN single point, 191 runs: from 17 s (28 atoms, 48 k-points) to 56 s (56 atoms, 24 k-points) on 16 vCPUs (AMD EPYC), summing to 1.7 h.", "Our DFT code, r²SCAN DFPT permittivity and Born charges with their ground state (28 atoms, 40 k-points, further k-points of its own for the field's response): 23 s on 16 vCPUs (AMD EPYC).", "phonopy, phonon spectrum and thermal properties from given force constants (28 atoms): 8 s on 4 vCPUs (AMD EPYC).", "phonopy, phonon spectrum and thermal properties from given force constants (28 atoms): 57 s on 1 vCPU (Intel Xeon).", "phonopy, phonon density of states from given force constants (28 atoms): 11 s on 1 vCPU (Intel Xeon).", "phonopy, phonon dispersion from given force constants (28 atoms): 1 s on 1 vCPU (Intel Xeon).", "Together these used 28 vCPU-hours."]}}